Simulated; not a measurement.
{"formula": "Nb5Se2Sb2", "space_group": "I4/m", "property": "random alloy", "of": {"alloy": "Nb5(Se1-xSbx)4", "x": 0.5}, "method": {"name": "r²SCAN on a special quasirandom cell of 63 atoms, at 0 K and without the entropy of mixing", "program": "The DFT code, and icet 4.0 for the arrangement", "known_error": "We have no test on such alloys, and in our tests on eight alloys of two metals, the mixing energy missed the measured or fitted one by 17 meV per atom on average, and by 48 in Cu–Au."}, "notes": ["Neither end member was found to have moments, and the cell was calculated without spin.", "The distances are means over each shared site's 6 nearest atoms.", "The formation energy is relative to bcc Nb, rhombohedral Sb and trigonal Se."], "values": {"mixing_energy_meV_per_atom": 8.4, "interaction_parameter_eV_per_shared_site": 0.076, "formation_energy_eV_per_atom": -0.575, "density_g_per_cm3": 7.87, "volume_Å3_per_atom": 20.3, "volume_above_vegards_law_percent": 0.6, "mean_nearest_neighbour_distances_Å": {"Nb–Se": 2.71, "Nb–Sb": 2.84}}, "structure": {"cell": {"a": 10.13, "c": 3.561}, "sites": [["Nb", "2a", 0, 0, 0], ["Nb", "8h", 0.3088, 0.3717, 0], [{"Se": 0.5, "Sb": 0.5}, "8h", 0.0553, 0.284, 0]], "relaxed_in": "r²SCAN", "starting_structure": "one between the relaxed Nb5Se4 and Nb5Sb4, both begun in the structure of Nb5Se4, which is a calculated one from the Materials Project"}, "ground_state": {"method": "r²SCAN", "program": "dft", "energy_above_hull_meV_per_atom": 49}, "notes_on_the_results": {"notes": ["Among measured and predicted phases the hull is of Nb3Se4 (P6_3/m), Nb5Sb4 (I4/m) and Nb3Sb (Pm-3n), and lies 41 meV per atom below the end members in this structure, from which the mixing energy is taken.", "The mixing energy takes the end members on the cell's own k-points, and would be 8.3 meV per atom with them on their usual meshes. In our tests on small cells of metals, the k-points left errors of up to 4 meV per atom in the mixing energy.", "The structure is the supercell's average, in Nb5Se4's symmetry, and the atoms lie up to 0.16 Å from its sites. A learned potential took the relaxation's first steps, and DFT finished it."]}, "run_times": {"this_property": ["r²SCAN single point, 12 runs: from 7 s (9 atoms, 81 k-points, spin-polarised) to 3.0 min (18 atoms, 96 k-points, spin-polarised, light settings) on 4 vCPUs, summing to 6.9 min.", "r²SCAN relaxation (9 atoms, 324 k-points, 6 steps): 16 s on 4 vCPUs (Intel Xeon 6975P-C).", "r²SCAN single point with band energies (9 atoms, 324 k-points, bands at 180 k-points): 20 s on 4 vCPUs (AMD EPYC 9R45).", "The learned potential PET-MAD, first guess at the structure, which DFT may not use (9 atoms): 10 s on 4 vCPUs (Intel Xeon).", "r²SCAN single point, 4 runs (9 atoms): from 9 s (160 k-points, light settings) to 15 s (160 k-points, spin-polarised, light settings) on 4 vCPUs (AMD EPYC), summing to 51 s.", "r²SCAN single point, 4 runs: from 8 s (9 atoms, 648 k-points) to 2.6 min (63 atoms, 80 k-points) on 16 vCPUs (AMD EPYC), summing to 3.7 min.", "r²SCAN relaxation, 2 runs: 8 s (9 atoms, 192 k-points, 5 steps) and 5.7 min (63 atoms, 48 k-points, 6 steps) on 16 vCPUs.", "r²SCAN single point with band energies (9 atoms, 324 k-points, bands at 195 k-points): 12 s on 16 vCPUs (Intel Xeon).", "The learned potential PET-MAD, relaxations of the shaken end members, with the choice of their supercell (63 atoms): 27 s on 4 vCPUs (Intel Xeon).", "icet and the learned potential PET-MAD, search for a special quasirandom structure, and its relaxation to start DFT from (63 atoms): 50 s on 4 vCPUs (Intel Xeon).", "Together these used 3.2 vCPU-hours.", "Its runs, timed or not, include those on its pure end members."]}}